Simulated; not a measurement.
{"formula": "NaNpPo2", "space_group": "R-3m", "property": "band gap", "method": {"name": "HSE06, without phonons or spin–orbit coupling", "program": "dft", "known_error": "We have no test on such magnets, and in our tests on four magnetic dioxides of actinides HSE06 missed the measured gap by 0.3 eV on average."}, "notes": ["The least direct gap is taken within one spin.", "Spin–orbit coupling, which is left out, may narrow or close this gap.", "In our tests on 27 insulators with polonium, it took 0.7 eV off the gap in the median, and up to 1.5.", "HSE06 with spin–orbit coupling isn't set up here for magnets.", "Coordinates of k are in the reciprocal axes of the conventional cell.", "The remaining notes are on the crystal's structure and ground state.", "Three compounds that might be among its lowest competing phases, Np₅Po₃ (structure by analogy, space group P6_3/mcm, with 16 atoms in its primitive cell), Np₃Po₄ (structure by analogy, space group I-43d, with 14 atoms in its primitive cell) and Np₂Po₃ (structure by analogy, space group I-42d, with 40 atoms in its primitive cell), went uncalculated, so the energy above the hull may be too low.", "Nearly all the compounds of Po from which the hull is built are copies of like elements' compounds, so a missing competing phase is likelier than usual.", "A partly filled 5f shell has several states in r²SCAN, and a calculation can end in one that is up to 0.1 eV per atom above the lowest, with another gap and another ranking of the magnetic orders.", "The ground state's moments on neptunium are the spins alone, without the orbital moments that spin–orbit coupling brings. The real moments on neptunium, and their order, may be quite different, or they may vanish.", "r²SCAN+rVV10 can choose the wrong magnetic order, or give one to a crystal that really has none."], "caution": "Some of these results are doubtful; see the notes after them.", "values": {"band_gap_eV": 0.94, "gap_type": "indirect", "valence_top_at": "Γ", "conduction_bottom_at": "zone-boundary point k = (0, 0.5, 1)", "least_direct_gap_eV": 1.75, "least_direct_gap_at": "Γ", "band_gap_with_spin_orbit_eV": null}, "structure": {"cell": {"a": 4.631, "c": 22.58}, "sites": [["Na", "3a", 0, 0, 0], ["Np", "3b", 0, 0, 0.5], ["Po", "6c", 0, 0, 0.2479]], "relaxed_in": "r²SCAN+rVV10", "starting_structure": "a guess, made by putting other elements into another crystal's structure, with its cell estimated from like compounds, by learned potentials and a fit to DFT's volumes"}, "ground_state": {"method": "r²SCAN+rVV10", "program": "dft", "energy_above_hull_meV_per_atom": 0, "band_gap_eV": 0.32, "magnetic_order": "ferromagnetic", "kind_of_order_is_decided_in_this_method": false}, "notes_on_the_results": {"notes": ["Both edges belong to the majority spin.", "HSE06's state is the lower of two that were found with the d or f orbitals filled differently, by 193 meV per atom.", "The remaining notes are on the crystal's structure and ground state.", "The magnetic order is undecided, since the lowest states are too close to rank with confidence.", "The gap depends on the order: in r²SCAN+rVV10 and on the same k-points, another state, with opposed spins and no net moment, has a gap that is 0.39 eV wider."]}, "run_times": {"this_property": ["HSE06 single point with band energies, 2 runs (4 atoms, 49 k-points, bands at 3 k-points, spin-polarised): 44 s to 2.0 min each on 16 vCPUs (Intel Xeon).", "PBEsol+U single point, 2 runs (4 atoms, 25 k-points, spin-polarised): 5 to 6 s each on 4 vCPUs (Intel Xeon).", "PBEsol+U search for the lowest filling of the orbitals (4 atoms, 25 k-points, spin-polarised, light settings): 68 s on 4 vCPUs (Intel Xeon).", "Together these used 49 vCPU-minutes."]}}